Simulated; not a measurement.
{"formula": "CaCN2", "space_group": "R-3m", "property": "relaxed structure and formation energy", "method": {"name": "r²SCAN", "program": "our DFT code", "known_error": "On compounds other than oxides and halides in our tests, it missed measured formation enthalpies by 0.06 eV per atom and volumes by 1.6% on average. Its competing phases and elements may have used any of our builds. Put on one zero, their energies agreed within 0.13 meV per atom in nine of ten, but about one magnetic run in fifty ended in another state."}, "notes": ["A learned potential took the relaxation's first steps, and DFT finished it. No distortion of lower symmetry was looked for, except any that an order of spins or orbitals brings, so the crystal may be unstable against one.", "The hull is built from a list of measured and predicted phases of these elements, in the same method. Most of those were relaxed by a learned potential and then loosely by DFT, which in a few left the potential's cell as it was.", "The formation energy is relative to fcc Ca, graphite and N₂ molecules.", "The gap in r²SCAN is typically 20 to 30% too narrow, by our tests."], "values": {"formation_energy_eV_per_atom": -1.025, "energy_above_hull_meV_per_atom": 0, "cohesive_energy_eV_per_atom": 5.84, "band_gap_eV": 3.99, "gap_is_direct": false, "least_direct_gap_eV": 4.84, "density_g_per_cm3": 2.3, "volume_Å3_per_atom": 14.48, "magnetic_order": "none", "dimensions_of_bonding": 3, "is_polar": false, "nearest_neighbours_Å": {"C–N": 1.23, "Ca–N": 2.46}, "neighbours": {"Ca": "6 N at 2.46 Å [CaN₆ octahedron, angles 83 to 97°]", "C": "2 N at 1.23 Å (180° apart)", "N": "1 C at 1.23 Å and 3 Ca at 2.46 Å"}, "shortest_distances_of_other_pairs_Å": {"Ca–Ca": 3.68}, "lowest_mixture_of_other_formulas": [{"formula": "Ca4(CN2)N2", "space_group": "Pnma", "share_of_atoms": 0.562, "formation_energy_eV_per_atom": -1.01, "structure_is_from": "the Materials Project"}, {"formula": "N2", "space_group": "Pa-3", "share_of_atoms": 0.25, "formation_energy_eV_per_atom": -0.016, "structure_is_from": "the Materials Project"}, {"formula": "C", "share_of_atoms": 0.188}], "energy_above_that_mixture_meV_per_atom": -453}, "measured": ["Measured at an unlisted temperature: a = 3.701 Å and c = 14.714 Å (Yamamoto et al., Bulletin of the Chemical Society of Japan, 1958; COD 1539973). The relaxed volume is 0.4% smaller. In the measured cell, the relaxed fractional coordinates put every atom within 0.03 Å of its measured place.", "The measured enthalpy of formation is −0.909 eV per atom, at 298 K, taken here to be of the form with space group R-3m (quoted by Yamanaka et al., High Temperature Materials and Processes, 2000).", "The measured highest infrared-active phonon that isn't an LO mode is 2031 cm⁻¹, by infrared spectroscopy, on a powder in a KBr pellet (Reckeweg and DiSalvo, Zeitschrift für Naturforschung B, 2008).", "A measured enthalpy of formation is usually for about 298 K, and from the elements in their standard states. It includes zero-point motion and the heat that the compound and its elements take up from 0 K, which a calculated formation energy leaves out.", "Measured: density 2.29 g/cm³ (hexagonal, 298 K).", "Measured: density 2.29 g/cm³ (given as specific gravity).", "Measured: density 2.29 g/cm³ (trigonal, 293 K).", "Measured: formation enthalpy -85 kcal/mol (298 K).", "Measured: formation enthalpy -350.6 kJ/mol (F5_1, 298 K).", "Measured: volume 14.54 Å³/atom (diffraction)."], "structure": {"cell": {"a": 3.683, "c": 14.795}, "sites": [["Ca", "3a", 0, 0, 0], ["C", "3b", 0, 0, 0.5], ["N", "6c", 0, 0, 0.417]], "relaxed_in": "r²SCAN", "before_relaxation": {"source": "a measured one from the Crystallography Open Database", "space_group": "R-3m", "cell": {"a": 3.701, "c": 14.714}, "sites": [["Ca", "3a", 0, 0, 0], ["C", "3b", 0, 0, 0.5], ["N", "6c", 0, 0, 0.415]]}}, "repeats": [{"of": "relaxation and ground state", "report": ["VASP relaxed CaCN₂ again in r²SCAN, from our DFT code's structure but with its own starting spins, with VASP's own PAW files and energies of the elements. Our DFT code's values are in brackets.", "It has space group R-3m, with a = 3.681 Å (3.683 Å), c = 14.784 Å (14.795 Å).", "Formation energy: −1.027 eV per atom (−1.025).", "Volume: 14.46 Å³ per atom (14.48).", "Gap: 4.00 eV (3.99)."], "run_times": {"this_calculation": ["The learned potential PET-OMat, finite-difference Hessian to precondition DFT's relaxation (4 atoms): 8 s on 4 vCPUs (Intel Xeon)."]}}], "notes_on_the_results": {"notes": ["Through its 6 N, Ca shares edges with 6 Ca. That count leaves out C.", "Another structure of this formula, one built by analogy with a form of SrCN₂, in space group Pnma, lies 9 meV per atom above the crystal.", "The relaxed crystal is itself among the listed phases, one from the Materials Project, and the Materials Project or the COD lists a sample in its space group.", "No moments survive from a start with parallel spins.", "The band gap is indirect, from the zone-boundary point k = (0, 0, 1.5) to Γ. The least direct gap lies at the zone-boundary point k = (0.5, 0, 0.5). Here k is in the reciprocal axes of the conventional cell."]}, "run_times": {"relaxation_and_ground_state": ["Our DFT code, r²SCAN single point, 2 runs (4 atoms): 5 s (196 k-points, spin-polarised) and 5 s (700 k-points) on 4 vCPUs (Intel Xeon).", "Our DFT code, r²SCAN relaxation (4 atoms, 196 k-points, 6 steps): 5 s on 4 vCPUs (Intel Xeon).", "Our DFT code, r²SCAN single point with band energies, 2 runs (4 atoms, 196 k-points): 7 s (bands at 31 k-points) and 9 s (bands at 152 k-points) on 4 vCPUs (Intel Xeon).", "Together these used 2.1 vCPU-minutes."]}}